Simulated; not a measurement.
{"formula": "BaMg2AuGa", "space_group": "I4mm", "property": "Mössbauer parameters", "of": {"nucleus": "197Au"}, "method": {"name": "r²SCAN", "program": "dft", "known_error": "Those of linear gold(I) were 11 to 38% too small, and those of square-planar gold(III) up to 1.9 mm/s off, most of all where the measured one is near zero."}, "notes": ["Spin–orbit coupling is left out, which can move the gradients at and beside Au. In our tests it moved some heavy elements' by next to nothing, and Bi's in Bi₂Se₃ by over half.", "The line was fitted to shifts from −1.47 to +2.45 mm/s, so one outside that range may be further off."], "values": {"sites": {"Au": {"isomer_shift_mm_per_s": null, "quadrupole_splitting_mm_per_s": -1.57, "Vzz_1e21_V_per_m2": -14.8, "asymmetry": 0, "Vzz_axis": "along c (towards a neighbouring Ga)"}}}, "structure": {"cell": {"a": 4.736, "c": 11.351}, "sites": [["Ba", "2a", 0, 0, 0], ["Mg", "4b", 0, 0.5, 0.2451], ["Au", "2a", 0, 0, 0.3794], ["Ga", "2a", 0, 0, 0.6107]], "relaxed_in": "r²SCAN", "starting_structure": "a calculated one from the Open Quantum Materials Database"}, "ground_state": {"method": "r²SCAN", "program": "dft", "energy_above_hull_meV_per_atom": 44, "magnetic_order": "none"}, "notes_on_the_results": {"notes": ["The parameters are for atoms at rest. Velocities are for the γ ray of 77.3 keV. The splitting has the sign of eQVzz, for the ground level's tabulated quadrupole moment Q of +547 mb (Stone, IAEA, INDC(NDS)-0833, 2021).", "At Au the isomer shift comes out as +5.48 mm/s.", "By Löwdin's projections in the DFT code, Au's d orbitals hold 9.75 electrons, and dxy + dx²−y² − (dxz + dyz)/2 − dz² is +0.03, with z along the axis of Vzz. These counts move charge from anions to cations, so they compare only between sites with like neighbours, and to about 0.03 electron. A positive imbalance makes Vzz more positive, but uneven p orbitals, which aren't counted, often outweigh it.", "The isomer shift is against a source in Pt, from the density at the nucleus by a straight line that is fitted to the measured shifts of 12 sites. It misses those by nearly a fifth of their range, so the shift isn't given as a value."]}, "run_times": {"this_property": ["r²SCAN single point with electric field gradients (5 atoms, 3,200 k-points): 74 s on 4 vCPUs (Intel Xeon).", "r²SCAN single point with electric field gradients on a coarser k-mesh as a check (5 atoms, 1,600 k-points): 43 s on 4 vCPUs (Intel Xeon).", "r²SCAN single point (5 atoms, 864 k-points): 23 s on 4 vCPUs (AMD EPYC).", "Together these used 9.3 vCPU-minutes."]}}